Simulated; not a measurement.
{"formula": "TiOSCl6", "space_group": "P-1", "property": "relaxed structure and formation energy", "method": {"name": "r²SCAN+U+rVV10 (U = 1.4 eV on Ti)", "program": "dft", "known_error": "On oxides and halides with a U in our tests, it missed measured formation enthalpies by 0.03 eV per atom and volumes by 2% on average. Its competing phases and elements may have used any of our builds. Put on one zero, their energies agreed within 0.13 meV per atom in nine of ten, but about one magnetic run in fifty ended in another state."}, "notes": ["The hull is built from a list of measured and predicted phases of these elements, in the same method. Most of those were relaxed by a learned potential and then loosely by DFT, which in a few left the potential's cell as it was.", "The energies of the metals with a U, and of O₂, F₂ and Cl₂, each have a shift that is fitted to measured formation enthalpies.", "A label such as Cl1 counts that element's sites, in the structure's order.", "Another structure of this formula may hold other molecules, as an isomer does, and then isn't a form of the same compound.", "In our tests on five chlorides and bromides, the gap in r²SCAN with a U was up to 1.5 eV too narrow."], "values": {"formation_energy_eV_per_atom": -1.26, "energy_above_hull_meV_per_atom": 0, "band_gap_eV": 2.74, "gap_is_direct": false, "least_direct_gap_eV": 2.8, "density_g_per_cm3": 2.35, "volume_Å3_per_atom": 24.25, "magnetic_order": "none", "dimensions_of_bonding": 0, "is_polar": false, "nearest_neighbours_Å": {"O–S": 1.47, "S–Cl": 2.05, "Ti–Cl": 2.2}, "neighbours": {"Ti": "5 Cl at 2.20 to 2.47 Å and 1 O at 2.23 Å [TiCl₅O octahedron, uneven bonds, angles 80 to 100°]", "O": "1 S at 1.47 Å and 1 Ti at 2.23 Å (S–O–Ti 148°)", "S": "1 O at 1.47 Å and 2 Cl at 2.05 and 2.07 Å", "Cl1, Cl3 and Cl5": "1 Ti at 2.20 to 2.24 Å", "Cl2 and Cl6": "1 S at 2.05 to 2.07 Å", "Cl4": "2 Ti at 2.45 and 2.47 Å (100° apart)"}, "shortest_distances_of_other_pairs_Å": {"Ti–Ti": 3.77}, "lowest_mixture_of_other_formulas": [{"formula": "TiCl4", "space_group": "P2/c", "share_of_atoms": 0.556, "formation_energy_eV_per_atom": -1.724, "structure_is_by_analogy": true}, {"formula": "SOCl2", "space_group": "P2_1/c", "share_of_atoms": 0.444, "formation_energy_eV_per_atom": -0.661, "structure_is_from": "the Materials Project"}], "energy_above_that_mixture_meV_per_atom": -9}, "structure": {"cell": {"a": 6.138, "b": 7.607, "c": 10.724, "alpha": 107.25, "beta": 91.94, "gamma": 112.27}, "sites": [["Ti", "2i", 0.0733, 0.2366, 0.1461], ["O", "2i", 0.3047, 0.1033, 0.2109], ["S", "2i", 0.3616, 0.0125, 0.3033], ["Cl", "2i", 0.0409, 0.7266, 0.6551], ["Cl", "2i", 0.0457, 0.8117, 0.329], ["Cl", "2i", 0.1794, 0.6757, 0.9426], ["Cl", "2i", 0.2084, 0.119, 0.9352], ["Cl", "2i", 0.4039, 0.5217, 0.198], ["Cl", "2i", 0.4536, 0.2275, 0.4902]], "relaxed_in": "r²SCAN+U+rVV10 (U = 1.4 eV on Ti)", "before_relaxation": {"source": "a measured one from the Crystallography Open Database", "space_group": "P-1", "cell": {"a": 6.179, "b": 7.675, "c": 10.714, "alpha": 107.73, "beta": 91.33, "gamma": 112.77}, "sites": [["Ti", "2i", 0.0758, 0.2381, 0.1457], ["O", "2i", 0.3045, 0.1052, 0.2096], ["S", "2i", 0.3623, 0.0167, 0.3009], ["Cl", "2i", 0.0345, 0.7221, 0.6551], ["Cl", "2i", 0.0511, 0.8184, 0.329], ["Cl", "2i", 0.1727, 0.6762, 0.9408], ["Cl", "2i", 0.2077, 0.1157, 0.9344], ["Cl", "2i", 0.4038, 0.5196, 0.1943], ["Cl", "2i", 0.4541, 0.2287, 0.4869]]}}, "measured": ["Measured at 140 K: a = 6.179 Å, b = 7.675 Å, c = 10.714 Å, α = 107.73°, β = 91.33° and γ = 112.77° (Calderazzo et al., Journal of the Chemical Society, Dalton Transactions, 1999; COD 7027573). The relaxed volume is 0.9% smaller. In the measured cell, the relaxed fractional coordinates put every atom within 0.05 Å of its measured place."], "notes_on_the_results": {"notes": ["DFT reaches this structure both by itself and after a learned potential has taken the relaxation's first steps. No distortion of lower symmetry was looked for, except any that an order of spins or orbitals brings, so the crystal may be unstable against one.", "Through its 1 O and 5 Cl, Ti shares an edge with 1 Ti, and a corner with 1 S. Through its 1 O and 2 Cl, S shares a corner with 1 Ti.", "The strongest bonds, judged by their lengths, form separate Ti₂O₂S₂Cl₁₂ groups, and the shortest contact between those is Cl–Cl at 3.22 Å.", "The formation energy is relative to Ti's fitted energy, O₂'s fitted energy, orthorhombic S₈ and Cl₂'s fitted energy.", "The TiCl₄ in the mixture lies 19 meV per atom below a measured form, which is in space group P2_1/c (COD 2201249).", "Another structure of this formula, a measured one (COD 7027574) in space group P2_1/c, is level with the crystal, and has nearly the same volume.", "No moments survive from a start with parallel spins.", "Occupations of the d shells' natural orbitals, out of 1 for each spin, with U = 1.4 eV on Ti: Ti, 0.33, 0.31, 0.19, 0.18, 0.17 in both spins.", "The band gap is indirect, from the zone-boundary point k = (0, 0.5, −0.5) to a point near k = (0.24, −0.46, 0.33). At their nearest, the two edges' k-points lie 0.29 Å⁻¹ apart. The least direct gap lies at the zone-boundary point k = (0, 0.5, −0.5). Here k is in the reciprocal axes of the conventional cell."]}, "run_times": {"relaxation_and_ground_state": ["r²SCAN+U+rVV10 single point, 2 runs (18 atoms, 24 k-points, spin-polarised): 10 to 17 s each on 16 vCPUs (Intel Xeon).", "r²SCAN+U+rVV10 relaxation, 3 runs (18 atoms): from 12 s (18 k-points, 7 steps) to 25 s (24 k-points, 10 steps) on 16 vCPUs (Intel Xeon), summing to 52 s.", "r²SCAN+U+rVV10 single point with band energies, 3 runs (18 atoms, 90 k-points): from 14 s (bands at 15 k-points) to 18 s (bands at 115 k-points) on 16 vCPUs (Intel Xeon), summing to 47 s.", "Together these used 34 vCPU-minutes."]}}